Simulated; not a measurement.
{"formula": "CsUWO6", "space_group": "Imma", "property": "effective masses", "method": {"name": "r²SCAN+U without spin–orbit coupling or phonons, as the bare bands' conductivity masses, averaged over each edge's carriers at 300 K", "program": "The DFT code and BoltzTraP2 26.3.1"}, "notes": ["A carrier's mass is the harmonic mean over directions.", "The distance to the next band is the least at one k-point, among the states within 0.1 eV of the edge.", "The moments are held in their order, which a real crystal may have lost at 300 K. Another order, even of nearly the same energy, can halve or double a heavy mass.", "Values are capped at 50 mₑ. A heavier mass is only rough, and the interpolation's noise can make it far too light.", "These masses can depend strongly on the U, and with the same U two codes differed by a quarter in one of our tests. Real carriers in such a crystal may hop as small polarons, which are left out.", "In reality an actinide's 5f bands are much changed by spin–orbit coupling and by correlation, which are left out, so the figures for any edge that is made of them are only a rough guide.", "The remaining notes are on the crystal's structure and ground state.", "The ground state's moments on uranium are the spins alone, without the orbital moments that spin–orbit coupling brings. The real moments on uranium, and their order, may be quite different, or they may vanish.", "In our tests on UO₂, CeO₂ and CeF₃, the gap in r²SCAN+U was about 1 to 3 eV too narrow (against the measured gaps in Chen and Kaltsoyannis, J. Phys. Chem. C 126, 11426, 2022; Lukens et al., Chemical Science, 2023; and Itoh et al., Journal of Luminescence, 2009).", "With spin–orbit coupling a gap in r²SCAN+U is usually too narrow, so it needn't be nearer the real one than the gap without.", "r²SCAN+U can choose the wrong magnetic order, or give one to a crystal that really has none."], "caution": "Some of these results are doubtful; see the notes after them.", "structure": {"cell": {"a": 7.43, "b": 7.823, "c": 10.841}, "sites": [["Cs", "4e", 0, 0.25, 0.6166], ["U", "4a", 0, 0, 0], ["W", "4c", 0.25, 0.25, 0.25], ["O", "4e", 0, 0.25, 0.295], ["O", "4e", 0, 0.25, 0.9242], ["O", "16j", 0.2052, 0.0768, 0.13]], "relaxed_in": "r²SCAN+U (U = 1 eV on uranium and 3 eV on W)", "starting_structure": "a calculated one from the Alexandria database"}, "values": {"electron_mass_mₑ": 1.0, "electron_masses_by_direction_mₑ": {"along a": 0.62, "along c": 1.2, "along b": 2.2}, "electron_density_of_states_mass_mₑ": 1.7, "effective_density_of_conduction_states_at_300_K_per_cm3": 5.5e+19, "distance_to_the_next_conduction_band_of_its_spin_eV": 0.0, "hole_mass_mₑ": "over 50", "hole_masses_by_direction_mₑ": {"along a": "over 50", "along b": "over 50", "along c": "over 50"}, "hole_density_of_states_mass_mₑ": 38, "effective_density_of_valence_states_at_300_K_per_cm3": 5.9e+21, "distance_to_the_next_valence_band_of_its_spin_eV": 0.0}, "ground_state": {"method": "r²SCAN+U", "program": "dft", "energy_above_hull_meV_per_atom": 0, "magnetic_order": "antiferromagnetic"}, "notes_on_the_results": {"notes": ["Holes: 3600 mₑ along a, 10000 along b and 20000 along c, with a harmonic mean of 7100. Their density-of-states mass, with all bands and valleys, is 38.0 mₑ. Two bands of one spin meet at the edge, to within 5 meV.", "The magnetic cell is twice as large as the crystal's primitive cell. That folds the bands, so the next band can be the same one, brought from another wavevector.", "The remaining notes are on the crystal's structure and ground state.", "The ground state's band edges weren't searched for again with spin–orbit coupling, so its gap with that may be too wide."], "on_the_method": {"known_error": "We have no test on magnets or on bands as narrow as its holes', whose masses depend strongly on the functional and the U, and whose real carriers often hop as small polarons."}}, "run_times": {"this_property": ["r²SCAN+U single point with band energies, 7 runs (36 atoms, 64 k-points, spin-polarised): from 74 s (bands at 1 k-point) to 6.7 min (bands at 320 k-points) on 16 vCPUs, summing to 22 min.", "BoltzTraP2, band interpolation and Boltzmann transport (36 atoms, 12 bands, 427 irreducible k-points): 13 s on 4 vCPUs (AMD EPYC).", "Together these used 5.8 vCPU-hours."]}}